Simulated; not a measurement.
{"formula": "Mg2Rh3In", "space_group": "Cmmm", "property": "relaxed structure and formation energy", "method": {"name": "r²SCAN", "program": "dft", "known_error": "On alloys and other crystals with few anions or none in our tests, it missed measured formation enthalpies by 0.05 eV per atom and volumes by 1.5% on average. Its competing phases and elements may have used one too. Put on one zero, their energies agreed within 0.13 meV per atom in nine of ten, but about one magnetic run in fifty ended in another state."}, "notes": ["A learned potential took the relaxation's first steps, and DFT finished it. No distortion of lower symmetry was looked for, except any that an order of spins or orbitals brings, so the crystal may be unstable against one.", "The hull is built from a list of measured and predicted phases of these elements, in the same method. Most of those were relaxed by a learned potential and then loosely by DFT, which in a few left the potential's cell as it was.", "In our tests the cohesive energies of 22 transition metals missed by 0.4 eV per atom on average, and a compound carries its elements' errors in proportion.", "The states at the Fermi level are averaged over about 0.1 eV.", "A label such as Rh1 counts that element's sites, in the structure's order.", "The formation energy is relative to hcp Mg, fcc Rh and tetragonal In.", "Our list of phases has no other structure of this formula, so none was compared."], "values": {"formation_energy_eV_per_atom": -0.548, "energy_above_hull_meV_per_atom": 9, "cohesive_energy_eV_per_atom": 4.24, "band_gap_eV": 0.0, "states_at_fermi_level_per_eV_per_atom": 0.38, "unenhanced_sommerfeld_coefficient_mJ_per_K2_per_mol_of_atoms": 0.89, "density_g_per_cm3": 8.52, "volume_Å3_per_atom": 15.33, "magnetic_order": "none", "dimensions_of_bonding": 3, "is_polar": false, "nearest_neighbours_Å": {"Mg–Rh": 2.68, "Rh–In": 2.71}, "neighbours": {"Mg": "8 Rh (2 at 2.68, 4 at 2.71 and 2 at 2.72 Å), 4 Mg (2 at 3.10 and 2 at 3.15 Å) and 2 In at 3.13 Å", "Rh1": "4 In at 2.71 Å, 4 Mg at 2.72 Å and 6 Rh (4 at 3.13 and 2 at 3.15 Å)", "Rh2": "6 Mg (2 at 2.68 and 4 at 2.71 Å), 2 In at 2.73 Å and 6 Rh (2 at 3.10, 2 at 3.13 and 2 at 3.15 Å)", "In": "8 Rh (4 at 2.71 and 4 at 2.73 Å), 4 Mg at 3.13 Å and 2 In at 3.15 Å"}, "lowest_mixture_of_other_formulas": [{"formula": "Mg5Rh6In", "space_group": "Immm", "share_of_atoms": 0.5, "formation_energy_eV_per_atom": -0.512, "structure_is_from": "Alexandria"}, {"formula": "MgRh2In", "space_group": "Fm-3m", "share_of_atoms": 0.5, "formation_energy_eV_per_atom": -0.602, "structure_is_from": "the Materials Project"}], "energy_above_that_mixture_meV_per_atom": 9}, "structure": {"cell": {"a": 4.415, "b": 13.245, "c": 3.147}, "sites": [["Mg", "4i", 0, 0.3321, 0], ["Rh", "2c", 0.5, 0, 0.5], ["Rh", "4j", 0, 0.1681, 0.5], ["In", "2a", 0, 0, 0]], "relaxed_in": "r²SCAN", "before_relaxation": {"source": "a calculated one from the Alexandria database", "space_group": "Cmmm", "cell": {"a": 4.452, "b": 13.338, "c": 3.187}, "sites": [["Mg", "4i", 0, 0.3322, 0], ["Rh", "2c", 0.5, 0, 0.5], ["Rh", "4j", 0, 0.1685, 0.5], ["In", "2a", 0, 0, 0]]}}, "notes_on_the_results": {"notes": ["The relaxed crystal is itself among the listed phases, one from Alexandria.", "No lower state came from starting with parallel spins."]}, "run_times": {"relaxation_and_ground_state": ["The learned potential PET-MAD, first guess at the structure, which DFT may not use (6 atoms): 14 s on 4 vCPUs (AMD EPYC).", "r²SCAN single point, 5 runs (6 atoms): from 7 s (336 k-points, light settings) to 14 s (972 k-points) on 4 vCPUs (AMD EPYC), summing to 52 s.", "r²SCAN relaxation (6 atoms, 384 k-points, 5 steps): 15 s on 4 vCPUs (AMD EPYC).", "r²SCAN relaxation (6 atoms, 972 k-points, 4 steps): 9 s on 16 vCPUs (AMD EPYC).", "r²SCAN single point with band energies (6 atoms, 486 k-points, bands at 382 k-points): 11 s on 16 vCPUs (AMD EPYC).", "Together these used 11 vCPU-minutes."]}}